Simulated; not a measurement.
{"formula": "BaAg2Hg2O4", "space_group": "P4/nbm", "property": "Seebeck coefficient against doping and temperature", "of": {"carriers": "holes"}, "method": {"name": "Boltzmann equation at a constant relaxation time, on HSE06's bands with spin–orbit coupling, as our own script fitted them to its levels and r²SCAN's", "program": "The DFT code and BoltzTraP2 26.3.1", "known_error": "In our only tests with gaps over 1 eV in r²SCAN, on three oxides and TiCoSb, whose gaps reach 2.2 eV, it fell short of all 14 measured coefficients, typically by a third."}, "notes": ["BoltzTraP2 interpolated the bands from 78 k-points that symmetry leaves distinct, and misses further points near the edges by about 1 meV.", "Each mass is that of one parabolic band with as many holes and the same conductivity or Seebeck coefficient.", "The values without an axis are for grains of all orientations side by side.", "While one sign of carrier conducts, the coefficient depends on how the relaxation time changes with energy, and not on its length. The second set of values has scattering in proportion to the density of states, which in doped crystals missed measurements by more, nearly always falling short, and sometimes had the wrong sign.", "Doping only moves the Fermi level in the static crystal's bands, which is crude at 10²¹ per cm³. Phonon drag and polarons are left out, and whether the crystal can be so doped or so heated isn't calculated.", "The remaining notes are on the crystal's structure and ground state.", "r²SCAN puts Cu's and Ag's filled d levels too high, so such a compound's gap is typically 0.8 to 1.5 eV too narrow, and can close."], "caution": "Some of these results are doubtful; see the notes after them.", "structure": {"origin_choice": 2, "cell": {"a": 6.821, "c": 7.091}, "sites": [["Ag", "4e", 0, 0, 0], ["Ba", "2b", 0.25, 0.25, 0.5], ["Hg", "4h", 0.75, 0.25, 0.2795], ["O", "8m", 0.0419, 0.9581, 0.2887]], "relaxed_in": "r²SCAN", "starting_structure": "a measured one from the Crystallography Open Database"}, "values": {"net_doping_per_cm3": [1e+18, 1e+19, 1e+20, 1e+21], "seebeck_coefficient_microvolt_per_K": {"300 K": [551, 354, 170, 52], "600 K": [649, 451, 258, 99], "900 K": [708, 510, 315, 142]}, "seebeck_coefficient_with_scattering_by_density_of_states_microvolt_per_K": {"300 K": [497, 301, 123, 26], "600 K": [589, 391, 201, 49], "900 K": [642, 444, 250, 78]}, "seebeck_coefficient_by_axis_microvolt_per_K": {"a": {"300 K": [560, 363, 179, 63], "600 K": [667, 469, 277, 119], "900 K": [733, 535, 339, 165]}, "c": {"300 K": [545, 348, 163, 38], "600 K": [632, 434, 240, 72], "900 K": [680, 482, 285, 105]}}, "conductivity_over_relaxation_time_1e18_per_ohm_m_s": {"300 K": [0.019, 0.19, 1.9, 16], "600 K": [0.017, 0.17, 1.7, 15], "900 K": [0.016, 0.16, 1.6, 14]}, "conductivity_over_relaxation_time_by_axis_1e18_per_ohm_m_s": {"a": {"300 K": [0.013, 0.13, 1.2, 13], "600 K": [0.013, 0.13, 1.3, 13], "900 K": [0.013, 0.13, 1.3, 13]}, "c": {"300 K": [0.033, 0.32, 3.1, 22], "600 K": [0.027, 0.27, 2.6, 19], "900 K": [0.022, 0.22, 2.1, 16]}}, "fermi_level_below_the_valence_band_top_eV": {"300 K": [-0.1, -0.04, 0.03, 0.2], "600 K": [-0.26, -0.14, -0.01, 0.18], "900 K": [-0.45, -0.27, -0.08, 0.16]}, "conductivity_mass_in_electron_masses": {"300 K": [1.5, 1.5, 1.5, 1.7], "600 K": [1.6, 1.6, 1.6, 1.9], "900 K": [1.8, 1.8, 1.8, 2.0]}, "seebeck_mass_in_electron_masses": {"300 K": [1.6, 1.6, 1.6, 1.7], "600 K": [1.7, 1.7, 1.7, 1.8], "900 K": [1.8, 1.8, 1.8, 1.9]}, "highest_power_factor_over_relaxation_time_1e10_W_per_m_K2_s": {"300 K": 5.6, "600 K": 16, "900 K": 28}, "doping_at_that_power_factor_per_cm3": {"300 K": 2e+20, "600 K": 5e+20, "900 K": 1e+21}, "seebeck_coefficient_at_that_power_factor_microvolt_per_K": {"300 K": 117, "600 K": 138, "900 K": 142}, "gap_of_these_bands_eV": 1.96}, "ground_state": {"method": "r²SCAN", "program": "dft", "energy_above_hull_meV_per_atom": 0, "magnetic_order": "none"}, "notes_on_the_results": {"notes": ["The bands are r²SCAN's, corrected by a fit to HSE06's own levels at 48 k-points. Near the edges the fit misses a point that is left out of it by about 11 meV, on average.", "The bands have a gap of 1.96 eV, against a gap of 1.39 eV in r²SCAN with spin–orbit coupling.", "Within 0.3 eV of their top, the valence bands have maxima at Z (one valley). Valleys with a barrier of under 15 meV between them count as one.", "The highest power factor is sought among the dopings of 10¹⁷ to 10²¹ per cm³ that give the coefficient the carriers' own sign, and leave the Fermi level within 0.5 eV of the gap. At 900 K it is still rising at one of those limits."]}, "run_times": {"this_property": ["r²SCAN+SOC single point with band energies, 4 runs (18 atoms, 36 k-points): from 12 s (bands at 6 k-points) to 38 s (bands at 71 k-points) on 16 vCPUs (AMD EPYC), summing to 89 s.", "Gaussian-process model of a hybrid's correction to the bands, 4 runs: 1 to 2 s each on 4 vCPUs (AMD EPYC), summing to 5 s.", "HSE06+SOC single point with band energies, 7 runs (18 atoms, 3×3×3 k-mesh, bands at 6 k-points, light settings): 55 s to 2.2 min each on 32 vCPUs, summing to 12 min.", "BoltzTraP2, band interpolation and Boltzmann transport (18 atoms, 10 bands, 78 irreducible k-points): 3 s on 4 vCPUs (AMD EPYC).", "BoltzTraP2, band interpolation and search for valleys (18 atoms, 10 bands, 78 irreducible k-points): 2 s on 4 vCPUs (AMD EPYC).", "Together these used 6.9 vCPU-hours."]}}